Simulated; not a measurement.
{"material": "amorphous C₆₄H₂₆B₁₀ at 2.076 g/cm³", "nominal_atomic_percent": {"B": 10.0, "C": 64.0, "H": 26.0}, "how_its_cells_were_made": "Learned potentials (NEPs) cooled 6 melts of about 122 atoms (starting temperature 4000 K) at 8.8 to 140 K/ps, at the stated density. Of several coolings of each, the amorphous one of lowest energy was annealed by the learned potential PET-MAD. The amorphous ones were 6 from NEP89. VASP, in r²SCAN+rVV10 without spin, then relaxed each glass's atoms at 0 K. Springs hindered gas molecules from forming while it was hot. The density is an input. So fast a quench leaves far more dangling bonds than a real film has, and the composition may really crystallise or unmix.", "cell": "Number 3 of 6. One cell's values scatter about the glass's.", "atoms_in_the_cell": {"B": 13, "C": 78, "H": 31}, "structure": {"method": "A learned potential's quench, last relaxed in r²SCAN+rVV10 by our DFT code.", "cubic_cell_side_angstrom": 9.607, "positions_angstrom": {"B": [[6.84, 8.73, 9.28], [0.56, 5.35, 3.82], [9.41, 9.08, 2.33], [1.15, 8.89, 7.14], [9.41, 8.62, 8.86], [6.8, 2.33, 0.79], [6.38, 0.03, 2.18], [0.81, 7.98, 1.57], [2.22, 2.76, 1.41], [0.57, 5.13, 8.47], [5.33, 8.57, 8.56], [8.38, 0.27, 1.32], [2.41, 1.16, 6.11]], "C": [[1.65, 9.24, 4.11], [2.73, 2.92, 3.8], [8.04, 7.01, 5.26], [4.47, 5.38, 3.78], [8.02, 5.09, 2.61], [6.64, 7.14, 5.27], [2.77, 8.32, 1.62], [3.75, 5.67, 5.03], [3.85, 5.59, 2.52], [7.95, 3.96, 4.7], [2.15, 8.79, 0.5], [0.62, 6.9, 4.42], [9.29, 9.17, 7.37], [2.3, 0.58, 0.21], [8.76, 5.68, 8.58], [1.81, 7.73, 3.88], [8.19, 9.09, 0.02], [5.97, 5.34, 1.37], [6.61, 5.14, 2.6], [2.46, 4.93, 5.23], [5.85, 4.91, 3.76], [8.62, 3.03, 5.58], [8.72, 4.68, 3.78], [1.85, 3.35, 0.1], [6.1, 8.2, 4.38], [2.78, 0.45, 4.75], [5.75, 3.49, 5.79], [8.79, 6.46, 6.28], [1.81, 3.28, 7.31], [3.33, 1.54, 3.73], [8.72, 5.27, 1.41], [8.07, 5.54, 0.18], [5.06, 2.11, 7.68], [5.03, 9.49, 1.4], [7.72, 2.64, 9.17], [1.68, 7.51, 6.72], [0.11, 1.58, 3.85], [2.45, 6.81, 7.81], [1.94, 6.82, 9.1], [6.52, 4.1, 4.75], [5.47, 8.44, 0.43], [1.98, 7.33, 2.38], [4.52, 5.78, 8.55], [0.69, 6.56, 5.95], [3.19, 0.85, 2.46], [5.88, 6.46, 6.22], [2.17, 3.52, 2.7], [2.42, 5.92, 2.08], [2.42, 5.76, 0.48], [2.59, 3.5, 5.08], [1.3, 4.71, 0.17], [1.94, 2.62, 8.56], [6.22, 9.5, 5.17], [2.1, 1.19, 8.59], [6.02, 2.46, 6.61], [0.6, 0.3, 3.54], [1.14, 4.48, 7.2], [6.87, 8.4, 3.06], [3.83, 5.29, 0.14], [8.07, 6.02, 7.4], [7.29, 1.27, 1.81], [1.02, 7.89, 0.0], [2.04, 0.46, 7.38], [2.34, 2.68, 6.16], [5.94, 5.66, 8.53], [8.38, 8.28, 3.22], [9.39, 1.98, 5.16], [6.65, 5.5, 0.14], [6.63, 6.0, 7.35], [3.81, 9.14, 2.27], [0.45, 4.65, 1.42], [1.44, 4.85, 2.61], [3.75, 6.24, 7.49], [2.56, 1.34, 1.37], [8.86, 7.51, 4.22], [4.59, 5.4, 1.38], [4.39, 6.22, 6.16], [1.37, 5.25, 6.07]], "H": [[5.63, 7.48, 0.91], [3.78, 4.19, 9.57], [4.62, 9.08, 7.76], [7.53, 1.73, 2.78], [4.53, 2.99, 8.05], [4.12, 8.67, 3.18], [4.39, 1.67, 3.99], [8.75, 2.82, 9.49], [0.1, 1.29, 5.93], [8.51, 8.63, 6.85], [7.8, 1.7, 8.61], [2.46, 7.74, 5.99], [2.73, 7.42, 4.38], [5.86, 0.74, 4.58], [3.61, 9.38, 4.95], [7.4, 3.42, 8.49], [5.06, 7.97, 4.2], [9.38, 2.19, 3.02], [0.14, 3.59, 1.52], [6.48, 8.19, 8.06], [6.88, 1.83, 6.49], [8.98, 0.61, 7.48], [8.42, 3.1, 6.65], [4.79, 3.95, 5.96], [6.62, 7.53, 2.43], [5.66, 9.47, 6.11], [4.3, 1.42, 7.3], [4.81, 0.79, 0.84], [7.27, 0.09, 5.38], [5.54, 1.59, 8.51], [5.73, 2.86, 0.92]]}}, "density": {"method": "It's an input.", "g_per_cm3": 2.08}, "pressure": {"method": "The static pressure at that density, in r²SCAN+rVV10 by our DFT code.", "known_error": "It was within 1.5 GPa of VASP's in 19 films. It depends on the quench, and isn't a prediction of a deposited film's stress.", "gpa": 7.5}, "thermal_conductivity": {"method": "Calculated by the harmonic theory of Allen and Feldman, in r²SCAN+rVV10 without spin, by our plane-wave PAW DFT code. That relaxed the cell's atoms again at its volume, to 0.003 eV/Å, and found its force constants by perturbation theory, at 500 eV and the k-point (¼, ¼, ¼). They were interpolated to 4×4×4 wavevectors. The long-ranged forces of the Born charges are left out in this cell, where the filled and empty levels at that k-point, which may be a defect's, lie within 0.5 eV, and the levels there are smeared by 0.05 eV. A mode's diffusivity sums its couplings to the others by the heat flux, and we gave that sum's delta function a Gaussian's standard deviation of 2.6 meV, which is four spacings of the lower half of the modes. The modes have Bose–Einstein statistics, and the structure is frozen at every temperature. Anharmonicity, the long free paths of sound waves, any electrons' heat and a film's interfaces are left out.", "known_error": "It failed its check, and can read far too low. For 17 films of silicon nitride, silicon and carbon at room temperature, it gave a median 0.7 of the measured value, and 0.4 to 1.0 for eight in ten. It told them apart no better than one constant does. Hydrogenated silicon came out at a third of the measured value, and a bulk diamond-like carbon at under a tenth. Three carbon films read 0.8 to 1.5 at room temperature, and 0.4 to 0.9 at 100 K.", "cautions": ["Some of these results are doubtful; see the notes after them."], "at_300_k_w_per_m_k": 1.49, "along_x_y_and_z_at_300_k_w_per_m_k": [1.48, 1.07, 1.92], "by_temperature_w_per_m_k": {"100 K": 0.41, "150 K": 0.706, "200 K": 0.998, "250 K": 1.26, "300 K": 1.49, "400 K": 1.84, "500 K": 2.08, "600 K": 2.24}, "notes_on_the_results": {"cautions": ["In this cell, halving or doubling the Gaussian changes the value at 100 K by 12%."]}}, "run_times": ["r²SCAN+rVV10 relaxation, perturbation theory and Allen–Feldman sums in our DFT code (122 atoms): 423 s on 16 vCPUs (AMD EPYC)."]}